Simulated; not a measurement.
{"formula": "Ti2CrB2", "space_group": "P4/mbm", "property": "magnetic moments under pressure", "method": {"name": "r²SCAN, from cells of slightly less and more volume with the shape and atoms relaxed, at 0 K", "program": "dft", "known_error": "In our tests of r²SCAN on three strongly magnetic metals, the net moment's fall with pressure was within 12% of the measured one in two of them, but three times too small in YFe₂, and in 29 crystals whose d ln m/d ln V was 1 or more, another meta-GGA found no magnetic order in half, and typically differed by a factor of two in the rest."}, "notes": ["The remaining notes are on the crystal's structure and ground state.", "r²SCAN puts the magnetic metals Cr, Fe and Co too low in energy beside many of their compounds, so one that has been made can seem unstable, most of all where that element is among its competing phases.", "r²SCAN can give a metal moments that are too large, or that the real one lacks, and can choose the wrong order."], "structure": {"cell": {"a": 5.84, "c": 3.152}, "sites": [["Ti", "4g", 0.181, 0.681, 0], ["Cr", "2b", 0, 0, 0.5], ["B", "4h", 0.3909, 0.8909, 0.5]], "relaxed_in": "r²SCAN", "starting_structure": "a calculated one, made by putting other elements into a structure from the Materials Project or the Crystallography Open Database and relaxing it with the learned potential PET-OMat"}, "values": {"log_moment_slope_with_log_volume": 2.92, "hydrostatic_bulk_modulus_GPa": 207}, "ground_state": {"method": "r²SCAN", "program": "dft", "energy_above_hull_meV_per_atom": 42, "magnetic_order": "antiferromagnetic"}, "notes_on_the_results": {"notes": ["With 2% less and more volume (steps of 0.02 in ln V), and the shape and atoms relaxed, in the same magnetic order, the pressure changes by +4.31 and −3.99 GPa, which is a bulk modulus of 207 GPa. Each 1% of volume changes a by 0.30% and c by 0.39%.", "The integral of the spin density's size, which is 0.38 μB per atom, changes by −5.92% when squeezed and by +5.76% when stretched, so d ln m/d ln V is 2.92."]}, "run_times": {"this_property": ["r²SCAN relaxation in a fixed cell, 5 runs (20 atoms, 392 k-points, spin-polarised): from 23 s (2 steps) to 39 s (3 steps) on 16 vCPUs (AMD EPYC), summing to 2.7 min."]}}